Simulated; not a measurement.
{"property": "core-level binding energies and their shifts (XPS)", "surface": "bare Ge(100), with buckled dimers (p(2×2))", "species": "What this step leaves on the surface.", "step": "Further dissociation, on bare Ge(100), with buckled dimers (p(2×2)): first Si₂Cl₆ dissociates at its bond to SiCl₃; and in this step the fragment gives Cl to the face", "equation": "SiCl₃* → SiCl₂* + Cl*", "notation": "A star marks what is bound to the surface. SiCl₃ is trichlorosilyl.", "molecules": ["Si₂Cl₆, hexachlorodisilane (HCDS)"], "structure_from": "r²SCAN+rVV10 in our DFT code relaxed it, after a search with a learned potential. In that functional the step's energy is -0.10 eV, where a negative one is downhill. That doesn't show that the step occurs, and the product may have lower forms.", "series": ["Core levels after a step on several surfaces: first Si₂Cl₆ dissociates at its bond to SiCl₃; and in this step the fragment gives Cl to the face, changing the surface"], "slab": "The slab was cut from the bulk crystal, with 7 atomic layers and an H-capped back. The lowest 2 layers and their H are held. Here its cell has 56 Ge, 16 H, 2 Si and 6 Cl in all, on 1.28 nm², which makes 0.78 of the added species per nm². The p(2×2) buckling stands in for the real face's closely related c(4×2).", "definition": "A binding energy is the energy that takes one electron out of that atom's core shell, with the other electrons relaxed and the nuclei held, as in the main line of an X-ray photoelectron spectrum (XPS). It counts from the clean face's vacuum level, with the substrate's own lines held where they are on the clean face, as spectra are aligned in practice. A measured spectrum counts from the sample's Fermi level, and so lies several eV lower, so it's the distances between the lines here, the substrate's included, that compare with one. A shift is this line less the other, so that a positive one is a higher binding energy. Its initial-state part is the change in the depth of the shell's Kohn–Sham level without a hole, and its final-state part is the rest, which is negative where the hole is better screened. Satellites, multiplets and vibrations are left out.", "method": "Plane-wave PAW DFT in VASP 6.6.1, in r²SCAN, HSE06 and PBEsol, all on that one structure, with a cutoff of 450 eV, real-space projectors, Gaussian smearing of 0.05 eV, a shifted 2×2 mesh, and the Coulomb kernel cut off across the vacuum. The PAW files are Ge_d, H, Si_GW and Cl_GW. Each energy is the difference of two self-consistent total energies, with and without the hole (ΔSCF). The hole is spherical and has no spin, and the rest of the core is frozen. The runs have no spin. The electron leaves the slab. Our own classical correction turns the thin slab, with a hole in every cell, into a thick solid with one hole. It treats the hole as a charge in a layered dielectric (after Komsa and Pasquarello, Phys. Rev. Lett. 110, 095505, 2013), whose permittivity is the slab's own answer to a field in r²SCAN. With a hole the bands' fillings are held, with few or no empty bands, so VASP's warnings of too few bands and of their order are expected. The energy is minimised until a step gains under 3 meV, or for at most 16 steps (twice, if those still gain over 30), in PBEsol from the ground state's orbitals, and then in each other functional from the last one's. That aims at the state which grows out of the ground state, though where the hole pulls an empty level down, electrons can drift into it. Ge's 3d shell is in the valence, so a hole in its 3p shell stands in for one in 3d. HSE06 took one point of that mesh, plus r²SCAN's change from there to the whole mesh. Charges are Bader's, from critic2, and count the hole's own. They're only a rough guide to a shift, since a hole makes its atom's basin swell, and the border between two atoms of one element moves easily. So a species' gain of Bader electrons overstates what the hole draws from the slab, most of all where its atom is bonded to the surface. A bond here is a distance within about 0.4 Å of the sum of two covalent radii. For H that is 0.3 Å, so a line's fragment may be named without an H that bridges to the surface.", "scale": "The calculation gives only differences, so each functional is made to match one measured line of each element, which no shift depends on: Si 2p3/2 at 107.1 eV in SiH4 gas (our estimate from the 107.3 eV that Ozaki et al., 2016 give for Si 2p, which we take for the doublet's centre); Cl 2p3/2 at 207.39 eV in HCl gas (as given by Beach, 1985); Ge 3d5/2 at 36.85 eV in GeH4 gas (our estimate from the unresolved doublet's 36.9 eV in Perry and Jolly, 1973, on a later calibration).", "known_errors": "Our lab check was on bare and ended faces of Si, Ge, diamond and SiC, small organic molecules on Si and Ge, and bare III–V faces. r²SCAN missed 31 measured shifts between two lines of one element in one sample by 0.12 eV on average, or 25% of their mean size (HSE06 by 0.12 eV and PBEsol by 0.14 eV), and by 0.6 at most, and had the right sign in 24 of the 25 of 0.2 eV or more. It missed 6 distances between lines of unlike elements by 0.17 eV on average, or 0.06% (HSE06 by 0.16 eV and PBEsol by 0.24 eV), and by 0.3 at most. In a change of those from one species or surface to another it missed by 0.23 eV, or 25% of the changes' mean size. That met our own marks. It had no case like this one, with such a species on this sort of substrate, so these values' errors may be larger. On the molecules by which we chose the PAW files, r²SCAN's shifts differed on average from those of all-electron PySCF, whose whole core relaxes, by 0.18 eV for Si (7%; 6 molecules; 0.11 eV in the final-state part alone), 0.09 eV for Cl (3%; 7 molecules; 0.03 eV in the final-state part alone) and 0.04 eV for Ge (1%; 5 molecules; 0.10 eV in the final-state part alone). In tests on a few insulators and semiconductors, a line moved by 0.03 eV on average and 0.16 at most with the holes twice as far apart, at the same coverage (21 holes, in PBEsol); by 0.03 eV on average and 0.10 at most with a thicker slab (9 holes, in PBEsol); by 0.01 eV on average and 0.08 at most with a finer k-mesh (15 holes, in PBEsol); by 0.03 eV on average and 0.13 at most with a cutoff of 600 eV and exact projectors (9 holes, in r²SCAN). No shift of a surface species from a free molecule was checked against measurements, and such a one also has the error of the face's vacuum level. The lines are for this coverage, and include the field of the species in the other cells. In three PBEsol tests outside metals, a quarter of the coverage moved a line by 0.14 to 0.37 eV, or 14 to 27% of the species' change to the vacuum level. A line also depends on its structure: bonds 0.02 Å shorter moved one molecule's Hf 4f by 0.22 eV.", "substrate": {"about": "Its own lines are of a hole on one atom near the clean slab's middle, which is only 4 Å under its outermost atoms, moved by their initial-state shifts to the mean of that element's atoms there.", "binding_energy_eV": {"Ge 3d5/2": {"r²SCAN": 33.8, "HSE06": 33.82, "PBEsol": 33.82}}, "standard_deviation_of_those_atoms'_levels_in_r²SCAN_eV": {"Ge": 0.07}, "electronic_permittivity_in_the_slab's_middle_in_r²SCAN": 17.0, "change_of_the_vacuum_level_from_the_clean_face's_in_r²SCAN_eV": 0.49}, "lines": [{"line": "Si 2p3/2", "atom": "Si1", "which_is": "Si in Cl2Si, bonded to 2 Cl, and to 2 Ge of the surface", "atoms_like_it_with_itself": 1, "bond_lengths_ang": {"Cl": [2.05, 2.08], "surface Ge": [2.45, 2.49]}, "height_over_the_clean_face's_outermost_heavy_atom_ang": 1.2, "binding_energy_eV": {"r²SCAN": 105.91, "HSE06": 105.96, "PBEsol": 105.81}, "shifts": [{"from": "free Si2Cl6's Si bonded to 3 Cl and Si", "eV": {"r²SCAN": -3.27, "HSE06": -3.34, "PBEsol": -3.24}, "initial-state_part_in_r²SCAN_eV": -0.81, "final-state_part_in_r²SCAN_eV": -2.46}], "in_r²SCAN": {"bader_charge_without_and_with_the_hole_e": [1.54, 0.87], "species'_gain_of_bader_electrons_with_the_hole": 0.97, "correction_for_the_hole's_images_already_included_eV": 2.44}}, {"line": "Cl 2p3/2", "atom": "Cl2", "which_is": "Cl, bonded to Ge of the surface", "atoms_like_it_with_itself": 1, "bond_lengths_ang": {"surface Ge": [2.19]}, "height_over_the_clean_face's_outermost_heavy_atom_ang": 1.6, "binding_energy_eV": {"r²SCAN": 203.08, "HSE06": 203.01, "PBEsol": 203.03}, "shifts": [{"from": "free Si2Cl6's Cl bonded to Si", "eV": {"r²SCAN": -3.38, "HSE06": -3.45, "PBEsol": -3.39}, "initial-state_part_in_r²SCAN_eV": -1.22, "final-state_part_in_r²SCAN_eV": -2.16}], "in_r²SCAN": {"bader_charge_without_and_with_the_hole_e": [-0.56, 0.07], "species'_gain_of_bader_electrons_with_the_hole": 0.27, "correction_for_the_hole's_images_already_included_eV": 2.51}}, {"line": "Si 2p3/2", "atom": "Si3", "which_is": "Si in Cl3Si, bonded to 3 Cl, and to Ge of the surface", "atoms_like_it_with_itself": 1, "bond_lengths_ang": {"Cl": [2.03, 2.06, 2.07], "surface Ge": [2.39]}, "height_over_the_clean_face's_outermost_heavy_atom_ang": 1.5, "binding_energy_eV": {"r²SCAN": 107.04, "HSE06": 107.09, "PBEsol": 106.83}, "shifts": [{"from": "free Si2Cl6's Si bonded to 3 Cl and Si", "eV": {"r²SCAN": -2.14, "HSE06": -2.2, "PBEsol": -2.22}, "initial-state_part_in_r²SCAN_eV": -0.27, "final-state_part_in_r²SCAN_eV": -1.87}], "in_r²SCAN": {"bader_charge_without_and_with_the_hole_e": [2.16, 1.53], "species'_gain_of_bader_electrons_with_the_hole": 0.61, "correction_for_the_hole's_images_already_included_eV": 2.58}}, {"line": "Cl 2p3/2", "atom": "Cl4", "which_is": "Cl in Cl2Si, bonded to Si", "atoms_like_it_with_itself": 2, "bond_lengths_ang": {"Si": [2.05]}, "height_over_the_clean_face's_outermost_heavy_atom_ang": 3.2, "binding_energy_eV": {"r²SCAN": 203.94, "HSE06": 203.87, "PBEsol": 203.86}, "shifts": [{"from": "free Si2Cl6's Cl bonded to Si", "eV": {"r²SCAN": -2.51, "HSE06": -2.6, "PBEsol": -2.56}, "initial-state_part_in_r²SCAN_eV": -0.65, "final-state_part_in_r²SCAN_eV": -1.86}], "in_r²SCAN": {"bader_charge_without_and_with_the_hole_e": [-0.73, -0.01], "species'_gain_of_bader_electrons_with_the_hole": 0.55, "range_of_the_like_atoms'_initial-state_shifts_from_this_one_eV": [0.0, 0.15], "correction_for_the_hole's_images_already_included_eV": 2.74}}, {"line": "Cl 2p3/2", "atom": "Cl5", "which_is": "Cl in Cl3Si, bonded to Si", "atoms_like_it_with_itself": 3, "bond_lengths_ang": {"Si": [2.07]}, "height_over_the_clean_face's_outermost_heavy_atom_ang": 1.7, "binding_energy_eV": {"r²SCAN": 204.43, "HSE06": 204.38, "PBEsol": 204.31}, "shifts": [{"from": "free Si2Cl6's Cl bonded to Si", "eV": {"r²SCAN": -2.03, "HSE06": -2.08, "PBEsol": -2.11}, "initial-state_part_in_r²SCAN_eV": -0.33, "final-state_part_in_r²SCAN_eV": -1.7}], "in_r²SCAN": {"bader_charge_without_and_with_the_hole_e": [-0.75, -0.02], "species'_gain_of_bader_electrons_with_the_hole": 0.32, "range_of_the_like_atoms'_initial-state_shifts_from_this_one_eV": [-0.13, 0.02], "correction_for_the_hole's_images_already_included_eV": 2.64}}, {"line": "Ge 3d5/2", "atom": "Ge6", "which_is": "surface Ge bonded to 3 Ge, and to Si of the species", "atoms_like_it_with_itself": 3, "bond_lengths_ang": {"Ge": [2.47, 2.52, 2.58], "species Si": [2.49]}, "height_over_the_clean_face's_outermost_heavy_atom_ang": -0.3, "binding_energy_eV": {"r²SCAN": 33.76, "HSE06": 33.82, "PBEsol": 33.77}, "shifts": [{"from": "the substrate's own line", "eV": {"r²SCAN": -0.04, "HSE06": 0.0, "PBEsol": -0.05}, "initial-state_part_in_r²SCAN_eV": -0.04, "final-state_part_in_r²SCAN_eV": 0.0}], "in_r²SCAN": {"bader_charge_without_and_with_the_hole_e": [-0.04, -0.42], "range_of_the_like_atoms'_initial-state_shifts_from_this_one_eV": [-0.03, 0.09], "correction_for_the_hole's_images_already_included_eV": 2.33}}, {"line": "Ge 3d5/2", "atom": "Ge7", "which_is": "surface Ge bonded to 3 Ge, and to Cl of the species", "atoms_like_it_with_itself": 1, "bond_lengths_ang": {"Ge": [2.44, 2.46, 2.51], "species Cl": [2.19]}, "height_over_the_clean_face's_outermost_heavy_atom_ang": -0.5, "binding_energy_eV": {"r²SCAN": 34.28, "HSE06": 34.33, "PBEsol": 34.24}, "shifts": [{"from": "the substrate's own line", "eV": {"r²SCAN": 0.48, "HSE06": 0.51, "PBEsol": 0.42}, "initial-state_part_in_r²SCAN_eV": 0.29, "final-state_part_in_r²SCAN_eV": 0.19}], "in_r²SCAN": {"bader_charge_without_and_with_the_hole_e": [0.45, 0.19], "correction_for_the_hole's_images_already_included_eV": 2.33}}], "agreement_of_the_functionals": {"shifts_whose_sign_they_agree_on": 6, "shifts_whose_sign_they_disagree_on": 0, "other_shifts_within_0.1_eV_of_zero_in_one_or_more": 1, "their_mean_span": "0.08 eV, or 4% of the shifts' mean size"}, "clean_face's_top_atoms'_binding_energies_in_r²SCAN_eV": ["Ge bonded to 3 Ge, 0.0 Å deep: 33.29", "Ge bonded to 4 Ge, 1.6 Å deep: 33.65", "Ge bonded to 3 Ge, 0.8 Å deep: 33.86"], "structure": {"about": "In Å, with z along the outward normal. The atoms with lines are numbered, and the rest of the species and the slab's nearest atoms follow.", "cell_ang": [[11.313, 0.0, 0.0], [0.0, 11.313, 0.0], [0.0, 0.0, 23.0]], "atoms": ["Si1 0.00 0.00 0.00", "Cl2 4.01 -1.49 0.35", "Si3 1.53 -4.78 0.34", "Cl4 0.51 -0.37 1.95", "Cl5 0.54 -6.59 0.48", "Ge6 -0.88 -1.75 -1.54", "Ge7 3.60 -0.87 -1.71", "Cl 1.26 -3.82 2.11", "Cl 3.52 -5.25 0.16", "Cl -1.45 1.48 0.06", "Ge 0.80 -3.64 -1.63", "Ge 2.66 -2.76 -2.94", "Ge 1.69 0.76 -1.61", "Ge 5.53 0.23 -2.78", "Ge 0.00 -0.11 -3.15", "Ge -2.90 -2.87 -2.67", "Ge 4.86 3.59 -1.96", "Ge 8.22 2.82 -2.78", "Ge 4.09 1.47 -4.34", "Ge 6.52 1.88 -1.15"]}, "run_times": ["the ground state of a slab in VASP, in PBEsol and then r²SCAN, with its answer to a field (80 atoms): 1,417 s on 16 vCPUs (AMD EPYC).", "the ground state of a slab in VASP, in PBEsol and then r²SCAN and then HSE06 (80 atoms): 2,358 s on 16 vCPUs (AMD EPYC).", "a core hole of a slab in VASP, in PBEsol and then r²SCAN, 7 runs (80 atoms): 448 to 932 s each on 16 vCPUs (AMD EPYC, Intel Xeon).", "a core hole of a slab in VASP, in PBEsol and then r²SCAN and then HSE06, 7 runs (80 atoms): 1,160 to 2,183 s each on 16 vCPUs (AMD EPYC, Intel Xeon)."]}